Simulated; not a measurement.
{"formula": "Al2S3", "space_group": "Cmc2_1", "property": "piezoelectric response", "method": {"name": "r²SCAN+rVV10, from the Berry phases and stresses of strained cells, the Born charges and the vibrations at Γ, at 0 K, with the response to a field in r²SCAN", "program": "dft", "known_error": "In our tests of r²SCAN on three crystals like wurtzite, d₃₃ was 2 to 20% from the measured one, and a soft crystal's coefficients, or those whose electrons' and atoms' parts largely cancel, can be much further off."}, "notes": ["The coefficients are the independent ones of one domain, in Voigt's notation, with x along a and y in the plane of a and b. e is for a held strain, and d for a free crystal. Both change sign in the inverted crystal.", "The remaining notes are on the crystal's structure and ground state.", "The gap in r²SCAN+rVV10 is typically 20 to 30% too narrow, by our tests."], "caution": "The crystal's structure or ground state is in some doubt; see the notes after the results.", "structure": {"cell": {"a": 3.592, "b": 18.601, "c": 5.858}, "sites": [["Al", "4a", 0, 0.1184, 0], ["Al", "4a", 0, 0.33, 0.0665], ["S", "4a", 0, 0.1134, 0.3766], ["S", "4a", 0, 0.2251, 0.8042], ["S", "4a", 0, 0.4322, 0.3374]], "relaxed_in": "r²SCAN+rVV10", "starting_structure": "a calculated one from the Alexandria database"}, "values": {"largest_longitudinal_e_C_per_m2": 0.26, "largest_longitudinal_d_pC_per_N": 3.4, "largest_shear_d_pC_per_N": 9.3, "size_of_hydrostatic_d_pC_per_N": 0.8, "largest_longitudinal_g_mV_m_per_N": 51.8, "largest_thickness_coupling_k2_percent": 0.5, "largest_shear_thickness_coupling_k2_percent": 1.9, "largest_clamped_film_e31f_C_per_m2": 0.36, "largest_harvesting_figure_GPa": 1.4, "e_C_per_m2": {"e15": -0.26, "e24": -0.08, "e31": -0.24, "e32": -0.04, "e33": 0.21}, "d_pC_per_N": {"d15": -6.2, "d24": -9.3, "d31": -2.0, "d32": -0.4, "d33": 1.6}, "elastic_constants_GPa": {"C11": 144, "C12": 18.9, "C13": 38.1, "C22": 42.1, "C23": 8.9, "C33": 179, "C44": 8.2, "C55": 42.6, "C66": 14.3}}, "ground_state": {"method": "r²SCAN+rVV10", "program": "dft", "energy_above_hull_meV_per_atom": 15, "magnetic_order": "none"}, "notes_on_the_results": {"notes": ["The longitudinal e is largest in size along (x, y, z) = (0.86, 0.00, 0.51), at −0.26 C/m². Of that, +0.12 comes from the electrons with the atoms held, and −0.38 from the atoms' shifts, to which the vibration at 451 cm⁻¹ (50% Al and 50% S, by kinetic energy) gives −0.23.", "A plate's most nearly longitudinal thickness vibration has a coupling k² of up to 0.5%, with the plate's normal along (x, y, z) = (0.86, 0.00, 0.51). Along it, the static permittivity with the cell held is 10.0, and the stiffness against stretching is 138 GPa. A shear thickness vibration's k² is up to 1.9%, with the normal along a. Its motion is along (x, y, z) = (0.00, 0.00, 1.00), with an e of 0.26 C/m² in size and a stiffness at zero field of 42.6 GPa. The static permittivity along that normal is 9.6.", "In a film that its substrate holds in the plane, the transverse coefficient e₃₁,f, which is the charge on its faces for a stretch in the plane, is up to 0.36 C/m² in size, with the film's normal along (x, y, z) = (0.89, 0.00, 0.45). With that normal, e₃₁,f is +0.36 C/m² for a stretch along (x, y, z) = (−0.45, 0.00, 0.89), against +0.01 for one across that. Of the +0.36, −0.25 comes from the electrons with the atoms held, and +0.61 from the atoms' shifts, to which the vibration at 451 cm⁻¹ (50% Al and 50% S, by kinetic energy) gives +0.35. The harvesting figure e₃₁,f²/ε is up to 1.4 GPa, with the normal along (x, y, z) = (0.90, 0.00, 0.44), where the film's relative permittivity is 10.0.", "In size, the largest longitudinal d is 3.4 pC/N, along (x, y, z) = (0.00, 0.85, 0.53). The largest voltage coefficient g of a plate with electrodes on its faces, which is d over the free crystal's permittivity, both along its normal, is 51.8 mV m/N, along (x, y, z) = (0.00, 0.88, 0.47). The largest shear coefficient of any cut is 9.3 pC/N in size, with the field along b, and the shear in a plane that contains the field. The hydrostatic coefficient, which is the polarisation that an equal pressure on all sides gives, is 0.8 pC/N in size. For a field along the polar axis, in whichever sense gives the larger result, the least of the three principal strain coefficients is −1.6 pC/N.", "The remaining notes are on the crystal's structure and ground state.", "The crystal lies 15 meV per atom above another structure of this formula, one from the Materials Project in space group I4_1/amd."]}, "run_times": {"this_property": ["r²SCAN+rVV10 finite-difference Γ-point phonons with their ground state (10 atoms, 60 k-points): 17 s on 16 vCPUs (AMD EPYC).", "r²SCAN DFPT permittivity and Born charges with their ground state (10 atoms, 60 k-points, further k-points of its own for the field's response): 11 s on 16 vCPUs (Intel Xeon).", "r²SCAN+rVV10 single point with Berry-phase polarisation (10 atoms, 245 k-points): 15 s on 4 vCPUs (Intel Xeon).", "r²SCAN+rVV10 single point with Berry-phase polarisation, 6 runs (10 atoms, 245 k-points): 7 to 12 s each on 16 vCPUs (Intel Xeon), summing to 54 s.", "Together these used 23 vCPU-minutes."]}}